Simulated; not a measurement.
{"formula": "Li2O", "space_group": "Fm-3m", "property": "point defect", "of": {"defect": "Zn on Li's site"}, "method": {"name": "DD-RSH-CAM supercell at one k-point, with the atoms held where r²SCAN left them after a search in PBEsol, and corrected for its size", "program": "VASP 6.6.1, with our DFT code for the band gap and the permittivities, and pydefect 0.10.1 for the correction", "known_error": "Seventeen donors' levels were 0.19 eV from measured ones on average, but the six deeper than 0.1 eV were 0.4 off and the worst 1.7."}, "notes": ["Only the nearest neighbours are listed, so longer bonds may be left out.", "In our tests on nine oxides of Zn, Cd or main-group metals, DD-RSH-CAM's gap was always wider than the measured one, by 0.7 eV on average. So this gap may be too wide, and levels may lie nearer one edge or both than is given.", "The remaining notes are on the crystal's structure and ground state.", "The gap in r²SCAN is typically 20 to 30% too narrow, by our tests."], "structure": {"cell": {"a": 4.573}, "sites": [["Li", "8c", 0.25, 0.25, 0.25], ["O", "4a", 0, 0, 0]], "relaxed_in": "r²SCAN", "starting_structure": "a measured one from the Crystallography Open Database"}, "values": {"host_band_gap_eV": 9.12, "stable_charges": [1, 0, -1, -2], "transition_levels": [{"charges": "+1/0", "above_valence_band_eV": 7.53, "below_conduction_band_eV": 1.59}, {"charges": "0/-1", "above_valence_band_eV": 7.79, "below_conduction_band_eV": 1.33}, {"charges": "-1/-2", "above_valence_band_eV": 8.64, "below_conduction_band_eV": 0.48}]}, "ground_state": {"method": "r²SCAN", "program": "our DFT code", "energy_above_hull_meV_per_atom": 0, "magnetic_order": "none"}, "notes_on_the_results": {"notes": ["Charges from +1 to −3 were calculated, in a supercell of 81 atoms whose images lie 9.7 Å apart. There, at one mean-value k-point, away from Γ, VASP relaxed 17 defect structures with PBEsol, and then, with r²SCAN, the best at each charge that the defect held. A relaxation stops, often at its first step in the second functional, once it is predicted to gain under 4 meV more in the first or 8 meV in the second, and that gain is counted. One that runs out of steps may have up to 50 meV left. The size correction (after Kumagai and Oba) uses a static permittivity of 7.0.", "VASP then ran DD-RSH-CAM on five of the defect's structures and on the perfect cell, with the atoms held. Those are the states that were stable in r²SCAN or might become so, and the hybrid hasn't tested any other charge. The valence-band top is the perfect cell's highest level, moved by r²SCAN's step from its k-point to the true top, and the gap of 9.1 eV is DD-RSH-CAM's by our DFT code. DD-RSH-CAM's share of exact exchange falls from 100% at short range to 37% at long range, which is the inverse of the crystal's electronic permittivity, and is half way between at 0.4 Å.", "As the Fermi level rises through the gap, the defect's charge goes from +1 to 0, then −1, then −2. (+1/0) lies 7.53 eV above the valence-band top and 1.59 eV below the conduction-band bottom. (0/−1) lies 7.79 eV above the valence-band top and 1.33 eV below the conduction-band bottom. (−1/−2) lies 8.64 eV above the valence-band top and 0.48 eV below the conduction-band bottom.", "Counting from the valence-band top, the study from r²SCAN's energies, in HSE06's gap of 6.7 eV, has (+1/0) at 5.57 eV; (0/−1) at 5.92 eV. That puts (+1/0) 1.09 eV and (0/−1) 0.73 eV below HSE06's conduction-band bottom.", "At a charge of +1, it has 4 O at 1.98 Å and 6 Li at 2.41 Å, where Li had 4 O at 1.98 Å and 6 Li at 2.29 Å. At a charge of 0, with one unpaired electron and 84% of the atoms' spin on one Zn and four O, it has 4 O at 2.14 Å and 6 Li at 2.37 Å, where Li had 4 O at 1.98 Å and 6 Li at 2.29 Å. At a charge of −1, it has 4 O at 2.30 Å and 6 Li at 2.30 to 2.33 Å, where Li had 4 O at 1.98 Å and 6 Li at 2.29 Å. At a charge of −2, with one unpaired electron, it has 2 O at 2.09 to 2.30 Å and 5 Li at 2.18 to 2.34 Å, where Li had 4 O at 1.98 Å and 6 Li at 2.29 Å, and lies 0.5 Å off the site."]}, "run_times": {"this_property": ["Our DFT code, r²SCAN DFPT permittivity and Born charges with their ground state (3 atoms, 7×7×7 k-mesh): 1 s on 4 vCPUs (AMD EPYC).", "Our DFT code, RPA@r²SCAN dielectric matrix at one q-point with its ground state (3 atoms, 16 k-points, 215 empty bands, 150 eV screening cutoff): 3 s on 4 vCPUs (Intel Xeon).", "Our DFT code, DD-RSH-CAM single point (3 atoms, 6×6×6 k-mesh): 7 s on 16 vCPUs (Intel Xeon).", "Our DFT code, DD-RSH-CAM's screened stand-in single point with band energies (3 atoms, 6×6×6 k-mesh, bands at 1 k-point): 3 s on 16 vCPUs (Intel Xeon).", "Our DFT code, r²SCAN single point (3 atoms, 7×7×7 k-mesh): 1 s on 4 vCPUs (AMD EPYC).", "Our DFT code, HSE06 single point with band energies (3 atoms, 6×6×6 k-mesh, bands at 1 k-point): 3 s on 16 vCPUs (Intel Xeon).", "Our DFT code, r²SCAN single point with band energies (3 atoms, 9×9×9 k-mesh, bands at 4 k-points): 1 s on 4 vCPUs (AMD EPYC).", "Our DFT code, r²SCAN DFPT Γ-point phonons, permittivity and Born charges with their ground state (3 atoms, 7×7×7 k-mesh): 3 s on 4 vCPUs (AMD EPYC).", "pydefect, finite-size charge corrections, 22 runs: 2 to 3 s each on 4 vCPUs, summing to 46 s.", "Its runs, timed or not, include those on the perfect crystal, and the semilocal search for the defect's structures."]}}